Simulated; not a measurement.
{"defect": "Al in place of Si", "passivant": "H", "place": "0.6 Å into the 4H-SiC from interface 1, the Si face, (0001), of 4H-SiC under SiO₂", "stack": "SiO₂ on the polar faces of 4H-SiC", "series": ["H beside Al on the Si site of 4H-SiC in a stack of SiO₂ on the polar faces of 4H-SiC, by its depth at interface 1, the Si face, (0001), of 4H-SiC under SiO₂"], "model": "The clean cell has 282 atoms and is 11.1 × 11.1 Å in the plane. It repeats 15 Å of 4H-SiC and 11 Å of amorphous SiO₂, with no vacuum. In the plane the 4H-SiC has r²SCAN's lattice constant (a = 3.078 Å). The film is one small, fully bonded network of about 2.2 g/cm³, which stands in for the glass. Interface 1 has 11 Si–O bonds to the film, with one C adatom on three Si. Interface 2 has eight C–Si and three C–O bonds to the film. The cell is one of 48 networks that were annealed by switching bonds under a model of springs, with eight H atoms on chosen sorts of site. The learned potential PET-MAD relaxed the lowest, and r²SCAN chose among eight for a low energy, a clean gap, a small field in the channel and a usual density. The cell was aged until 47 anneals and pushes with PET-MAD proposed nothing that r²SCAN put 0.01 eV lower. r²SCAN then relaxed its atoms and its period. A real interface has many local structures, and this is only one.", "method": "Plane-wave PAW DFT in our DFT code, with waves that fade out about a cutoff of 510 eV and end at 561, the one k-point (¼, ¼, ¼) and 0.01 eV of Gaussian smearing. The meta-GGA r²SCAN and the screened hybrid HSE06 each relaxed all the atoms, at a fixed lattice. The learned potential PET-MAD, which knows no charge, relaxed 54 starts of the bare defect and 82 with the passivant, and proposed their forms. Rough neutral single points, and then the relaxed states' orbitals, suggested which charges could be stable with the Fermi level between about -1.6 and 4.7 eV on HSE06's scale below. No charge past ±4 was tried, nor past ±2 in a cell that differs from the clean one only by an O atom or an added H. r²SCAN relaxed the likeliest forms, and any that were built by rule, with the charge +1, 0 or −1 when bare and +2, +1 or 0 with the passivant. In each charge that the bare defect or the passivated one held, it also relaxed any new form among the lowest two that another learned potential found from those forms and 32 or more distortions. For the bare and the passivated defect that search had two rounds, whose starts and forms are counted together, repeats included. The second had more and other distortions, and handed up to twice as many forms to r²SCAN. HSE06 relaxed the lowest of them, and further starts. Each charge's lowest state was then solved again with a free spin and a search for lower electronic states. A charge counts only if it stays at the defect, and its periodic images are removed by this study's own solution of Komsa and Pasquarello's model for layered dielectrics. The single points are only of the charges that HSE06 holds. So small a cell can't show a shallow level. A layer's band edges are calculated apart, in the same functional on a k-mesh, and lined up by the potential at its inner atoms. They are the bulk material's, and lack a thin layer's confinement, though a monolayer's are those of the lone sheet. A crystal's have r²SCAN's shift from spin–orbit coupling, which nothing else has, and a glass's lie in the tails of its bands. No energy has vibrations or temperature.", "known_errors": "Against 10 measured activation energies of H₂'s reaction with dangling bonds and of the H's loss, with zero-point terms, HSE06 was 0.35 eV off on average (16% of their size). That missed our marks, but beat predicting no change between like cases. The others' mean misses were: HISS 0.36 eV (17%), r²SCAN 0.39 eV (18%). At the Si and Ge of a channel, its barriers counted from H₂ in the gas were on average 0.33 eV too low (21%), and its energies to free an H atom 0.48 eV too high (18%). Some of the measured barriers count from H₂ dissolved in the oxide, which could move that first error by 0.1 eV (6%) either way. Those are all in Si, SiGe, SiC or SiO₂, and no other material's, passivant's or step's energy was checked. r²SCAN's anharmonic X–H stretches were on average 2.6% from 12 measured ones, some of them on free surfaces. That failed our check, as it did no better between like cases than predicting no change. Against 10 measured levels of dangling bonds at Si and SiC under SiO₂, HSE06 was 0.58 eV off on average (28% of the gap). That failed our check, as it did no better between like cases than predicting no change. On Si its +1/0 levels were on average 0.31 eV too low (28%), and its 0/−1 levels 0.13 eV too high (12%). On SiC those of a C adatom over a second-layer C, which may not be the measured centre, were 2.01 eV too high (62%). On the hollow site, which was tried afterwards, its +1/0 level was 0.43 eV too low (13%), and its 0/−1 level 0.92 eV too high (28%). Against 46 measured levels of main-group defects in bulk crystals, placed in the middle of such stacks' channels, HSE06 gave a value for 43, and was 0.13 eV off on average (7% of the gap). That missed our marks, but beat predicting no change between like cases. Against 24 measured levels of transition metals placed likewise, HSE06 was 0.18 eV off on average (13% of the gap). That passed our check. Against 9 measured levels in insulators, which are less surely assigned, HSE06 gave a value for 7, and was 0.54 eV off on average (8% of the insulator's calculated gap), mostly too low. That missed our marks, but beat predicting no change between like cases. Against 36 measured valence offsets at insulators, HSE06 was 0.73 eV off on average (36% of their size), mostly too low. That missed our marks, but beat predicting no change between like cases. HSE06's isotropic hyperfine couplings were a median of 22% from 9 measured ones. That missed our marks, but beat predicting no change between like cases. This stack's HSE06 barrier for holes from 4H-SiC into amorphous SiO₂, at its (0001) face, is 0.64 eV (23%) under the median of 4 laboratories' measurements, which span 1.1 eV. This stack's HSE06 barrier for electrons from the valence edge of 4H-SiC into amorphous SiO₂, at its (0001) face, is 0.72 eV (12%) under one laboratory's measurement. A 4×4 k-mesh moved r²SCAN's formation energies of seven defects by up to 0.03 eV (about 1%) in a stack on Si that is 12 Å wide, and a Si vacancy's by 0.18 eV (about 5%) in one of 11 Å. The search for forms had one round unless the method says two, and it can miss a lower one, above all in a glass. After one round, a harder search put some charge over 0.1 eV lower in r²SCAN in 18 of 70 random defects, by 0.55 eV on average (19% of those formation energies) and up to 1.3. After two, a third round did so in 8 of 50 others, by 0.47 eV on average (23% of those formation energies) and up to 1.0. A state with fewer than two unpaired electrons had our DFT code's light search for lower electronic states, and its standard one lowered none of 180 such states. In 139 defects, VASP's r²SCAN levels on the same structures differed by 0.02 eV on average (0.8% of the first layer's HSE06 gap). In 73 cases drawn at random, a wider search from another seed found a passivated form over 0.1 eV lower in r²SCAN for 21, by up to 3.44 eV (74% of its binding energy). In 69 cases, VASP's r²SCAN binding energy on the same structures differed by 0.03 eV on average (0.5%).", "notes": ["The lone interstitial: In HSE06's charge +1 it brings the new bonds Si87–H283 and C102–H283. In HSE06's charge −1 it brings the new bonds Si76–H283, Si81–H283, Si87–H283 and Si116–H283.", "With the passivant: In charge 0 the atoms ended in different forms in HSE06 and r²SCAN, so part of their difference is one of structure.", "With the passivant: Other charges were tried only in r²SCAN, which gave none that HSE06 took up. This cell can't show a shallow level.", "With the passivant: The defect may have further levels in its own layer's wider gap, since a charge whose orbital lies in the bands of 4H-SiC can't be kept on it here.", "With the passivant: In charge 0 it lies 0.5 Å into the amorphous SiO₂ from interface 1, the Si face, (0001), of 4H-SiC under SiO₂."], "conventions": "Edges, levels and orbitals count from each functional's own valence edge of 4H-SiC, where that layer comes nearest to the bare defect, though a lone interstitial inside that layer counts from the edge at its own place. A built-in field makes that edge vary with depth, which moves any energy that changes the charge. A binding energy is what it takes to remove the passivant, and a reaction energy is negative where passivation gives energy off. An energy at an edge or at mid-gap has the Fermi level there in 4H-SiC, and each defect in its lowest held charge. Atoms keep their numbers in the clean stack, added ones follow those, and z runs across the layers. Each near atom is at its periodic image nearest the defect, so a bond may cross the cell's edge. An IAO charge is an atom's charge in our DFT code's intrinsic atomic orbitals.", "band_edges_eV": {"HSE06": {"4H-SiC": {"valence": 0.0, "conduction": 3.13}, "amorphous SiO₂": {"valence": -2.18, "conduction": 5.29}}, "HISS": {"4H-SiC": {"valence": 0.0, "conduction": 3.67}, "amorphous SiO₂": {"valence": -2.55, "conduction": 5.99}}, "TASK": {"4H-SiC": {"valence": 0.0, "conduction": 2.96}, "amorphous SiO₂": {"valence": -2.02, "conduction": 6.48}}, "r²SCAN": {"4H-SiC": {"valence": 0.0, "conduction": 2.6}, "amorphous SiO₂": {"valence": -1.76, "conduction": 4.6}}, "G₀W₀ from HSE06, in the bulk crystal, on HSE06's scale, with no like correction to the defect's levels": {"known_error": "G₀W₀'s edges aren't shown to be better than the hybrids'. It has no vertex terms or vibrations, its gap of Si is 1.41 eV, or 26% over the 1.12 measured at room temperature, and a start from r²SCAN made seven crystals' gaps 6 to 15% narrower.", "4H-SiC": {"valence": -0.68, "conduction": 3.01}}}, "binding_energy_eV": {"against a free H atom": {"with both in charge 0": {"HSE06": 3.78, "HISS": 4.0, "r²SCAN": 3.61}, "at the valence edge": {"HSE06": 3.78, "HISS": 4.0, "r²SCAN": 3.61}, "at mid-gap": {"HSE06": 2.48, "HISS": 2.59, "r²SCAN": 2.42}, "at the conduction edge": {"HSE06": 0.92, "HISS": 0.75, "r²SCAN": 1.12}}, "against interstitial H, as found at one place 7.0 Å into the 4H-SiC": {"at the valence edge, where HSE06 gives that the charge +1": {"HSE06": 2.1, "r²SCAN": 2.26}, "at mid-gap, where HSE06 gives that the charge +1": {"HSE06": 2.38, "r²SCAN": 2.38}, "at the conduction edge, where HSE06 gives that the charge −1": {"HSE06": -0.3, "r²SCAN": -0.04}}}, "reaction_energy_at_mid-gap_eV": {"exchanging atoms with H₂ molecules": {"HSE06": -0.22, "HISS": -0.33, "r²SCAN": -0.09}}, "effect on the gap of 4H-SiC": {"bare, it has a deep level in the gap; with the passivant, it is neutral across the gap": ["HSE06", "HISS", "r²SCAN"]}, "lowest_held_charges_as_the_Fermi_level_rises_through_that_gap": {"bare": {"HSE06": ["0", "−1"], "HISS": ["0", "−1"], "TASK": ["0", "−1"], "r²SCAN": ["0", "−1"]}, "passivated": {"HSE06": ["0"], "HISS": ["0"], "r²SCAN": ["0"]}}, "charge_transition_levels_eV": {"bare": {"0/−1": {"HSE06": 0.28, "HISS": 0.43, "TASK": 0.05, "r²SCAN": 0.12}}, "passivated": "No deep level was found."}, "agreement_of_the_functionals": {"spread_of_the_binding_energy_at_mid-gap": "0.17 eV, or 7% of HSE06's binding energy", "all_give_the_reaction_with_the_elements_one_sign": true, "all_give_one_effect_on_the_gap": true}, "bare_at_mid-gap_in_HSE06": [{"charge": "−1", "net_spin_moment_mu_B": 0, "atoms": [{"atom": "Al283", "bonds_angstrom": {"O222": 1.765, "C161": 1.995, "C163": 2.001, "C164": 2.015}, "bond_angles_degrees": [103.9, 105.5, 106.7, 107.5, 109.0, 123.8], "iao_charge": 0.96}], "new_bonds_angstrom": {"C161–Al283": 1.99, "C163–Al283": 2.0, "C164–Al283": 2.01, "O222–Al283": 1.77}, "largest_move_of_a_host_atom_angstrom": {"within 5 Å": 0.2, "beyond": 0.07}, "included_correction_for_periodic_images_eV": 0.11}], "passivated_in_HSE06": [{"charge": "0", "net_spin_moment_mu_B": 0, "atoms": [{"atom": "Al283", "bonds_angstrom": {"O222": 1.927, "C161": 1.954, "C163": 1.965, "C164": 1.968}, "bond_angles_degrees": [100.3, 104.3, 109.4, 111.2, 112.8, 118.7], "iao_charge": 0.93}, {"atom": "H284", "bonds_angstrom": {"O222": 0.968}, "iao_charge": 0.42}], "new_bonds_angstrom": {"C161–Al283": 1.95, "C163–Al283": 1.97, "C164–Al283": 1.97, "O222–Al283": 1.93, "O222–H284": 0.97}, "largest_move_of_a_host_atom_angstrom": {"within 5 Å": 0.22, "beyond": 0.06}, "included_correction_for_periodic_images_eV": -0.01, "near_atoms_angstrom": {"O222": [0.44, 0.34, 0.67], "H284": [-0.03, -0.32, 1.21], "Al283": [0.03, 0.32, -1.21], "Si194": [2.05, 0.82, 1.07], "C163": [1.35, -0.99, -1.85], "C161": [-1.78, -0.16, -1.77], "O257": [-1.74, -2.0, 0.4], "C164": [0.42, 2.16, -1.81], "Si173": [-2.05, -1.89, -1.24], "O235": [-2.0, 0.05, 2.61], "Si179": [3.0, -0.41, -1.3], "O229": [2.31, 0.78, 2.63], "O250": [-0.52, 2.28, 2.76], "Si218": [-1.01, 0.94, 3.51], "O224": [-0.32, -2.88, 2.5], "O245": [0.23, -0.05, 3.84], "Si148": [1.28, -0.91, -3.72], "Si146": [-1.72, -0.14, -3.67], "Si149": [0.42, 2.09, -3.68]}}], "hydrogen's_vibrations_in_r²SCAN": {"charge": "0", "stretches_with_only_that_bond's_atoms_moving_per_cm": [{"bond": "O222–H284", "length_angstrom": 0.972, "with_H": {"harmonic": 3652, "anharmonic_fundamental": 3465}, "with_D": {"harmonic": 2659, "anharmonic_fundamental": 2559}}], "harmonic_modes_of_its_H_with_all_other_atoms_held_per_cm": [400, 983, 3542], "their_zero_point_energy_eV": {"H": 0.305, "D": 0.216}}, "higher_forms_with_the_passivant": {"charge 0": {"r²SCAN": [{"eV_higher": 0.12, "net_spin_moment_mu_B": 0, "new_bonds_angstrom": {"C161–Al283": 1.95, "C163–Al283": 1.97, "C164–Al283": 1.97, "O222–Al283": 1.93, "O222–H284": 0.97}}, {"eV_higher": 0.37, "net_spin_moment_mu_B": 0, "new_bonds_angstrom": {"C161–Al283": 1.98, "C163–Al283": 1.99, "C164–Al283": 2.01, "O222–Al283": 1.78, "O234–H284": 1.02}}, {"eV_higher": 0.56, "net_spin_moment_mu_B": 0, "new_bonds_angstrom": {"C161–Al283": 1.98, "C163–Al283": 2.0, "C164–Al283": 2.0, "O222–Al283": 1.78, "O277–H284": 0.97}}, {"eV_higher": 0.7, "net_spin_moment_mu_B": 0, "new_bonds_angstrom": {"C161–Al283": 1.97, "C163–H284": 1.09, "C164–Al283": 1.94, "O222–Al283": 1.71, "Al283–H284": 1.76}}, {"eV_higher": 0.9, "net_spin_moment_mu_B": 0, "new_bonds_angstrom": {"C161–Al283": 1.99, "C163–Al283": 1.99, "C164–Al283": 1.99, "O222–Al283": 1.78, "O257–H284": 0.99}}, {"eV_higher": 1.26, "net_spin_moment_mu_B": 0, "new_bonds_angstrom": {"C161–H284": 1.11, "C163–Al283": 1.92, "C164–Al283": 1.94, "O222–Al283": 1.75, "Al283–H284": 1.74}}]}}, "charges_tried_and_not_held_with_the_passivant": {"r²SCAN": {"+2": "a hole lay in the stack's own filled states, wholly or in part", "+1": "a hole lay in the stack's own filled states, wholly or in part"}}, "run_times": ["r²SCAN relaxation in our DFT code, 19 runs (282 to 283 atoms): 48 to 201 s each on 16 vCPUs (AMD EPYC).", "search of the defect's forms with the learned potential PET-MAD, 6 runs (282 to 283 atoms): 263 to 900 s each on 16 vCPUs (AMD EPYC, Intel Xeon).", "r²SCAN single point with a search for lower states in our DFT code, 4 runs (282 to 283 atoms): 88 to 113 s each on 16 vCPUs (AMD EPYC).", "r²SCAN rough single points on the proposed forms in our DFT code, 14 runs (282 to 283 atoms): 55 to 130 s each on 16 vCPUs (AMD EPYC, Intel Xeon).", "r²SCAN relaxation in our DFT code, 33 runs (282 to 283 atoms): 10 to 22 s each on one H100.", "relaxations with a learned potential, and not DFT, 12 runs (282 to 283 atoms): 6 to 14 s each on one shared H100.", "r²SCAN single point with a search for lower states in our DFT code, 3 runs (282 to 283 atoms): 11 to 14 s each on one H100.", "HSE06 relaxation in our DFT code, 6 runs (282 to 283 atoms): 197 to 437 s each on 16 vCPUs (AMD EPYC).", "HSE06 single point with a search for lower states in our DFT code, 4 runs (282 to 283 atoms): 28 to 41 s each on one H200.", "HSE06 relaxation in our DFT code, 6 runs (282 to 283 atoms): 14 to 30 s each on one H100.", "HSE06 single point with a search for lower states in our DFT code, 3 runs (282 to 283 atoms): 31 to 36 s each on one H100.", "HISS single point with a search for lower states in our DFT code, 3 runs (282 to 283 atoms): 45 to 58 s each on one H100.", "HISS single point with a search for lower states in our DFT code (282 atoms): 53 s on one H200.", "TASK single point with a search for lower states in our DFT code, 2 runs (282 atoms): 14 to 16 s each on one H100.", "TASK single point with a search for lower states in our DFT code (282 atoms): 84 s on 16 vCPUs (AMD EPYC).", "r²SCAN displacements of hydrogen in our DFT code (283 atoms): 563 s on 16 vCPUs (AMD EPYC 9755)."]}